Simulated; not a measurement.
{"formula": "MoO3", "space_group": "P2_1/c", "property": "surface energy and band edges", "of": {"face": "(1 0 2)", "termination": "O, with MoO at 0.47 Å beneath it as cut"}, "method": {"name": "r²SCAN on a slab, with HSE06 for the band edges that are marked so", "program": "dft", "known_error": "In our tests on ten faces, ionisation energies were on average 0.4 eV off in HSE06 and 0.8 in r²SCAN, and up to 1.1 and 1.7 too low (MgO), and seven faces' affinities 0.3 and 0.4 eV off on average, and up to 0.9 and 1.2; the surface energy is untested."}, "notes": ["The band edges are the crystal's own, and leave out the face's states in the gap.", "The cut breaks 11.0 Mo–O (1.89 to 2.25 Å) bonds per nm², for the two new faces together.", "The slab is bare and stoichiometric. A learned potential (PET-OMat) chose its cut and starting positions, from which r²SCAN relaxed it, with its middle held. A reconstruction may have been missed.", "The remaining notes are on the crystal's structure and ground state.", "A crystal with this formula and space group has been made, but this one began from another, predicted structure, and needn't have the same arrangement of atoms.", "The gap in r²SCAN is typically 20 to 30% too narrow, by our tests."], "caution": "Some of these results are doubtful; see the notes after them.", "values": {"surface_energy_J_per_m2": 0.4, "ionisation_energy_eV": 8.5, "electron_affinity_eV": 6.35, "ionisation_energy_hse06_eV": 9.24, "electron_affinity_hse06_eV": 6.19, "gap_at_face_eV": 2.02, "empty_surface_states_below_conduction_bottom_eV": 0.13, "tensile_surface_stress_averaged_over_directions_N_per_m": 0.1, "outer_atoms_move_out_from_slab_middle_A": {"O": 0.83}}, "measured": ["Measured on MoO3 (Pnma): electron affinity 6.4 eV.", "Measured on MoO3 (Pnma): ionisation energy 9.5 eV."], "structure": {"cell": {"a": 5.53, "b": 5.484, "c": 7.183, "beta": 91.26}, "sites": [["Mo", "4e", 0.2437, 0.1665, 0.2411], ["O", "4e", 0.0238, 0.505, 0.2846], ["O", "4e", 0.2537, 0.1884, 0.5033], ["O", "4e", 0.4597, 0.5574, 0.7151]], "relaxed_in": "r²SCAN", "starting_structure": "a guess, made by putting other elements into another crystal's structure, and relaxing or resizing it with learned potentials", "slab": {"atoms": 96, "thickness_A": 17.9, "surface_cell": {"a": 5.48, "b": 13.32, "gamma": 90.0}}}, "ground_state": {"method": "r²SCAN", "program": "dft", "energy_above_hull_meV_per_atom": 0, "magnetic_order": "none"}, "notes_on_the_results": {"notes": ["Relaxing moves O atoms by up to 1.9 Å, so the values are of a face that has rearranged, and may no longer end as it was cut.", "The surface energy isn't converged with thickness: a thinner slab gives 0.29 J/m².", "The surface stress isn't converged with thickness: a thinner slab gives 0.9 N/m."]}, "run_times": {"this_property": ["The learned potential PET-OMat, first guess at the structure, which DFT may not use (16 atoms): 10 s on 4 vCPUs (Intel Xeon).", "The learned potential PET-OMat, screening and relaxations of candidate slabs, 3 runs (at most 128 atoms): from 2.1 min (1 face) to 13 min (13 faces) on 16 vCPUs, summing to 19 min.", "r²SCAN relaxation in a fixed cell, 6 runs (cell with vacuum): from 16 s (32 atoms, 9 k-points, 8 steps) to 72 s (96 atoms, 6 k-points, 10 steps) on 16 vCPUs (AMD EPYC), summing to 4.2 min.", "r²SCAN single point, 7 runs (cell with vacuum): from 11 s (48 atoms, 4 k-points) to 44 s (96 atoms, 8 k-points) on 16 vCPUs (AMD EPYC), summing to 2.6 min.", "r²SCAN single point, 5 runs: from 9 s (16 atoms, 60 k-points) to 31 s (64 atoms, 3 k-points, cell with vacuum) on 4 vCPUs (AMD EPYC), summing to 81 s.", "r²SCAN single point with band energies, 3 runs (cell with vacuum): from 40 s (48 atoms, 12 k-points, bands at 29 k-points) to 82 s (96 atoms, 8 k-points, bands at 18 k-points) on 16 vCPUs (AMD EPYC), summing to 3.2 min.", "r²SCAN single point with band energies, 2 runs (16 atoms, bands at 1 k-point): 7 s (32 k-points) and 8 s (48 k-points) on 4 vCPUs (AMD EPYC).", "HSE06 single point with band energies (16 atoms, 48 k-points, bands at 3 k-points): 20 s on 16 vCPUs (AMD EPYC).", "HSE06 single point, 3 runs (cell with vacuum): from 28 s (32 atoms, 6 k-points) to 71 s (64 atoms, 3 k-points) on 16 vCPUs (AMD EPYC), summing to 2.6 min.", "Together these used 8.5 vCPU-hours.", "These runs were for 3 cuts of its faces together."]}}